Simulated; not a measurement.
{"material": "amorphous SiO₂/largely crystalline HfO₂ with an oxide layer of 50% La and 50% Mo", "family": "dipole layers between amorphous silica and largely crystalline hafnia", "design": {"dopant": "La", "codopant": "Mo", "share": 50}, "added_cations_1e14_per_cm2": {"La": 3.63, "Mo": 3.63}, "method": "Learned potentials made this structure. NEP89 quenched the two films, and PET-MAD relaxed them, and then, with every mass set to 25 u, melted the middle of the stack at 5000 K, held it at 3200 K for 4.5 ps, cooled it to 1400 K in 9 ps and then to 100 K, and relaxed it. r²SCAN at 500 eV (PAW, Γ point, dipole correction) then relaxed it for up to 12 steps, towards 0.12 eV/Å. Atoms tagged 0 stayed where the potentials put them, and those tagged 2 moved as one body. The undoped stacks' and crystalline oxides' values were calculated beforehand in the DFT code, with the same PAW files. A threshold shift is the vacuum step of a blank, which is the same stack with a layer of HfO₂, less this stack's.", "check_against_measurements": "This method missed its check: for six elements, differences between mean shifts were 0.32 V off, where 0.25 was allowed and predicting no change gives 0.44. That supports a large change's direction, and not its size. The other quantities are unchecked. No measured shift was compared for Mo.", "limits": "There is no silicon channel, gate metal or fixed charge, and the layer was put at the interface by hand. The potentials have no explicit long-range electrostatics. PET-MAD's energies favour large dipoles more than r²SCAN's do, so it probably exaggerates differences between layers. The slab's free faces can set its gap. The melt's height is fixed by an assumed volume for each oxide, which the added thickness mostly repeats.", "note": "This is one small glass. Its step scatters from glass to glass by 0.6 to 1.2 V, depending on the layer, so only the mean of many is a prediction. A state's shares are as the DFT code divides it among the atoms, and another division would give other shares.", "zero_of_the_shifts": "The blank only adds HfO₂ to HfO₂, which should shift nothing, yet its vacuum step lies 0.26 ± 0.05 V from that of the stack with no layer, for an unknown cause. So the zero of these shifts is unsure by about that much, and those from the blank were mostly more negative than the measured ones.", "threshold_shift_of_all_cells_V": {"mean": -0.446, "standard_error": 0.066, "cells": 127, "mean_from_the_stack_with_no_layer": -0.179}, "r2SCAN": {"vacuum_step_hafnia_less_silica_eV": -1.447, "slab_gap_eV": 3.125, "highest_filled_state_shares": {"O": 0.94, "Si": 0.0, "Hf": 0.03, "La": 0.02, "Mo": 0.01}, "lowest_empty_state_shares": {"O": 0.4, "Si": 0.0, "Hf": 0.05, "La": 0.0, "Mo": 0.54}, "threshold_shift_V": -0.073, "largest_force_left_eV_per_angstrom": 0.11, "dopants": {"La": {"effective_coordination_number": 6.26, "oxygen_bond_angstrom": 2.495, "share_of_its_oxygens_on_Si": 0.2, "share_of_its_oxygens_on_Hf": 0.56}, "Mo": {"effective_coordination_number": 3.96, "oxygen_bond_angstrom": 1.793, "share_of_its_oxygens_on_Si": 0.11, "share_of_its_oxygens_on_Hf": 0.47}}, "Si_O_Si_bridges": 46, "oxygens_on_one_Si": 4, "O_O_bonds": 0}, "structure_from_the_learned_potentials": {"cell_angstrom": [10.5, 10.5, 30.0], "elements": "O Si O Si O O O Si O O Si Si O O Si Si O Si O Si O O O O O O Si O O Si Si O Si O O O O O O O O O Si O Si Si Si Si O O O O O O O O Si Si O O O O Si Si O O Si O O O O Si O O Hf O Hf O O O O O O O Hf Hf O Hf O O O O O O O O O O O Hf O Hf O O O Hf Hf O Hf O Hf O O O O Hf O O O O O Hf Hf Hf O Hf O Hf O O O O O Hf Hf O Hf Hf Hf O Hf O Hf O La Mo La O La La O Mo O O O O O O O Mo O O O O O O O Mo O O", "tags": "10011010111001110001011000111001110010000001100101111000100010110011111012112111111111122212211122222221211122212221212122211111222121122221112211111111111111111111111111", "positions_angstrom": [[5.954, 1.304, 12.415], [8.084, 5.656, 6.571], [2.458, 1.23, 7.767], [0.913, 1.635, 11.867], [4.061, 6.079, 9.879], [4.621, 7.228, 5.476], [2.565, 3.143, 9.781], [8.967, 0.831, 7.155], [4.065, 7.188, 12.218], [5.739, 8.047, 10.371], [3.107, 3.441, 11.28], [7.81, 8.662, 6.772], [7.625, 8.585, 8.406], [8.534, 6.7, 10.716], [3.133, 6.355, 11.188], [6.534, 9.126, 9.478], [8.011, 5.58, 8.199], [2.859, 3.557, 5.738], [8.404, 7.239, 6.244], [8.275, 6.617, 12.336], [5.014, 1.647, 7.214], [0.561, 0.764, 13.153], [9.254, 4.251, 10.038], [6.356, 9.006, 6.14], [0.539, 3.223, 7.936], [4.599, 8.04, 7.939], [6.055, 2.523, 11.325], [5.551, 3.845, 14.474], [6.677, 6.803, 12.518], [5.016, 5.669, 5.89], [3.93, 6.607, 8.366], [7.27, 9.99, 10.601], [1.238, 7.386, 9.196], [2.672, 4.923, 11.764], [9.648, 1.973, 6.207], [4.716, 5.544, 7.468], [1.054, 0.911, 10.399], [10.43, 6.488, 8.923], [6.643, 5.344, 5.806], [5.637, 10.237, 8.729], [2.336, 6.854, 8.123], [2.965, 3.714, 7.35], [6.07, 1.26, 8.361], [7.39, 3.409, 11.675], [5.538, 7.82, 11.972], [10.417, 3.417, 6.417], [4.815, 8.59, 6.41], [8.554, 0.048, 11.346], [9.85, 0.458, 8.45], [9.789, 9.648, 10.844], [8.125, 10.42, 12.922], [2.362, 2.328, 12.188], [1.824, 7.179, 10.706], [3.967, 4.629, 5.143], [7.546, 1.38, 7.714], [0.984, 8.976, 9.015], [6.494, 0.015, 13.244], [3.644, 0.997, 6.625], [3.87, 9.921, 6.195], [9.304, 4.615, 6.186], [4.7, 3.381, 11.483], [1.226, 3.705, 5.434], [9.052, 5.765, 9.464], [8.942, 3.144, 11.178], [8.76, 9.914, 6.368], [3.258, 1.998, 5.378], [0.2, 10.249, 9.624], [5.648, 9.211, 12.781], [6.042, 2.102, 9.747], [10.453, 0.245, 16.232], [10.372, 2.955, 11.977], [2.073, 2.758, 8.302], [8.962, 2.003, 18.561], [3.134, 9.012, 23.035], [4.959, 3.912, 19.091], [6.474, 7.526, 19.076], [1.382, 7.898, 23.321], [3.154, 2.914, 19.134], [0.402, 6.028, 18.625], [1.376, 2.296, 21.316], [9.208, 8.255, 18.217], [3.646, 0.028, 19.436], [6.162, 10.075, 20.097], [6.447, 10.5, 14.863], [3.221, 6.368, 20.754], [3.049, 1.499, 20.579], [4.926, 7.686, 21.171], [10.133, 10.485, 24.423], [8.381, 4.082, 24.85], [4.88, 4.082, 24.857], [4.428, 6.014, 15.755], [8.384, 1.277, 24.798], [1.384, 9.336, 24.847], [1.228, 6.452, 13.796], [8.638, 0.268, 20.42], [1.356, 7.209, 21.249], [10.132, 9.012, 23.034], [8.381, 9.334, 24.849], [4.882, 6.525, 24.8], [3.134, 5.232, 24.426], [10.129, 1.235, 22.839], [3.134, 10.482, 24.426], [1.379, 6.526, 24.792], [10.346, 3.742, 19.858], [1.378, 1.278, 24.796], [7.961, 9.176, 19.448], [0.094, 5.704, 20.647], [2.003, 4.895, 20.31], [6.632, 10.483, 24.426], [3.135, 3.762, 23.035], [8.38, 2.647, 23.324], [7.287, 9.982, 17.579], [6.628, 3.763, 23.036], [3.134, 1.236, 22.844], [4.883, 9.333, 24.853], [10.045, 1.839, 20.511], [6.627, 6.486, 22.844], [10.09, 6.884, 15.999], [6.63, 9.014, 23.034], [5.208, 5.065, 20.731], [10.132, 6.485, 22.839], [8.381, 7.898, 23.323], [6.631, 5.231, 24.428], [1.409, 3.893, 18.428], [4.894, 2.27, 21.099], [8.969, 6.304, 17.857], [8.281, 2.648, 21.248], [5.691, 6.672, 17.245], [1.385, 4.084, 24.849], [3.133, 6.486, 22.842], [4.886, 1.276, 24.802], [9.017, 5.269, 12.867], [8.384, 6.524, 24.793], [4.634, 8.825, 19.408], [6.802, 6.407, 20.754], [10.133, 3.76, 23.034], [4.882, 7.895, 23.324], [1.384, 2.647, 23.322], [10.133, 5.232, 24.422], [8.08, 7.982, 21.173], [6.786, 1.362, 20.746], [1.26, 9.093, 17.782], [4.881, 2.645, 23.326], [6.631, 1.237, 22.842], [2.256, 7.025, 17.154], [4.249, 4.157, 15.499], [5.459, 0.628, 16.821], [9.001, 7.563, 13.513], [0.828, 2.298, 14.864], [8.583, 9.111, 15.841], [7.401, 2.312, 16.327], [10.17, 6.04, 14.311], [4.712, 8.459, 17.371], [2.9, 3.418, 14.663], [10.273, 4.365, 14.838], [2.986, 7.723, 19.345], [2.159, 4.832, 16.896], [8.585, 5.787, 19.913], [4.273, 5.687, 18.423], [7.916, 3.137, 17.739], [8.763, 1.55, 10.779], [6.744, 4.788, 18.099], [7.501, 6.983, 16.496], [9.171, 4.321, 17.232], [0.951, 2.36, 17.26], [4.698, 3.157, 16.957], [6.41, 2.381, 18.954], [1.271, 0.322, 17.507], [2.808, 0.536, 16.656], [1.022, 0.831, 19.332]]}, "structure_after_r2SCAN": {"cell_angstrom": [10.5, 10.5, 30.0], "elements": "O Si O Si O O O Si O O Si Si O O Si Si O Si O Si O O O O O O Si O O Si Si O Si O O O O O O O O O Si O Si Si Si Si O O O O O O O O Si Si O O O O Si Si O O Si O O O O Si O O Hf O Hf O O O O O O O Hf Hf O Hf O O O O O O O O O O O Hf O Hf O O O Hf Hf O Hf O Hf O O O O Hf O O O O O Hf Hf Hf O Hf O Hf O O O O O Hf Hf O Hf Hf Hf O Hf O Hf O La Mo La O La La O Mo O O O O O O O Mo O O O O O O O Mo O O", "tags": "10011010111001110001011000111001110010000001100101111000100010110011111012112111111111122212211122222221211122212221212122211111222121122221112211111111111111111111111111", "positions_angstrom": [[5.914, 1.331, 12.332], [8.084, 5.656, 6.571], [2.458, 1.23, 7.767], [0.889, 1.646, 11.828], [4.056, 6.081, 9.878], [4.621, 7.228, 5.476], [2.562, 3.135, 9.776], [8.967, 0.831, 7.155], [4.069, 7.174, 12.218], [5.742, 8.042, 10.357], [3.097, 3.455, 11.27], [7.81, 8.662, 6.772], [7.625, 8.585, 8.406], [8.489, 6.725, 10.663], [3.119, 6.362, 11.185], [6.535, 9.126, 9.474], [8.011, 5.58, 8.199], [2.859, 3.557, 5.738], [8.404, 7.239, 6.244], [8.282, 6.671, 12.288], [5.014, 1.647, 7.214], [0.525, 0.833, 13.141], [9.248, 4.265, 10.004], [6.356, 9.006, 6.14], [0.539, 3.223, 7.936], [4.599, 8.04, 7.939], [6.046, 2.574, 11.283], [5.829, 4.104, 14.295], [6.685, 6.834, 12.525], [5.016, 5.669, 5.89], [3.93, 6.607, 8.366], [7.277, 9.995, 10.589], [1.237, 7.388, 9.188], [2.629, 4.928, 11.731], [9.648, 1.973, 6.207], [4.716, 5.544, 7.468], [1.061, 0.908, 10.375], [10.43, 6.488, 8.923], [6.643, 5.344, 5.806], [5.637, 10.237, 8.729], [2.336, 6.854, 8.123], [2.965, 3.714, 7.35], [6.07, 1.26, 8.361], [7.394, 3.433, 11.643], [5.534, 7.819, 11.955], [10.417, 3.417, 6.417], [4.815, 8.59, 6.41], [8.559, 0.062, 11.327], [9.85, 0.458, 8.45], [9.793, 9.657, 10.842], [8.096, 10.447, 12.896], [2.352, 2.324, 12.17], [1.832, 7.204, 10.688], [3.967, 4.629, 5.143], [7.546, 1.38, 7.714], [0.984, 8.976, 9.015], [6.451, 0.052, 13.158], [3.644, 0.997, 6.625], [3.87, 9.921, 6.195], [9.304, 4.615, 6.186], [4.692, 3.428, 11.455], [1.226, 3.705, 5.434], [9.046, 5.78, 9.451], [8.942, 3.164, 11.146], [8.76, 9.914, 6.368], [3.258, 1.998, 5.378], [0.201, 10.245, 9.616], [5.615, 9.234, 12.727], [6.038, 2.14, 9.714], [10.494, 0.492, 16.088], [10.391, 2.993, 11.9], [2.073, 2.758, 8.302], [9.132, 2.272, 18.23], [3.33, 9.204, 22.689], [5.121, 4.109, 18.868], [6.66, 7.751, 18.78], [1.578, 8.089, 22.974], [3.314, 3.117, 18.839], [0.686, 6.234, 18.285], [1.578, 2.499, 20.963], [9.407, 8.549, 17.902], [4.001, 0.346, 18.88], [6.354, 10.241, 19.947], [6.408, 10.602, 14.762], [3.417, 6.624, 20.382], [3.216, 1.656, 20.2], [5.13, 7.874, 20.833], [10.328, 10.676, 24.077], [8.577, 4.274, 24.503], [5.076, 4.273, 24.511], [4.645, 6.237, 15.523], [8.58, 1.468, 24.452], [1.58, 9.528, 24.501], [1.33, 6.783, 13.392], [8.842, 0.509, 20.064], [1.547, 7.44, 20.906], [10.327, 9.204, 22.688], [8.577, 9.526, 24.503], [5.077, 6.717, 24.454], [3.329, 5.424, 24.079], [10.325, 1.427, 22.492], [3.33, 10.673, 24.08], [1.575, 6.718, 24.446], [10.544, 3.979, 19.521], [1.574, 1.469, 24.45], [8.142, 9.4, 19.169], [0.299, 5.924, 20.338], [2.195, 5.111, 20.043], [6.828, 10.674, 24.079], [3.33, 3.954, 22.688], [8.576, 2.838, 22.977], [7.351, 10.206, 17.394], [6.824, 3.955, 22.69], [3.33, 1.427, 22.497], [5.078, 9.525, 24.506], [10.237, 2.083, 20.155], [6.822, 6.678, 22.497], [10.382, 7.128, 15.731], [6.825, 9.206, 22.687], [5.456, 5.243, 20.469], [10.328, 6.676, 22.493], [8.576, 8.089, 22.977], [6.826, 5.423, 24.081], [1.646, 4.167, 18.121], [5.056, 2.476, 20.749], [9.304, 6.598, 17.505], [8.47, 2.864, 20.908], [5.931, 6.829, 16.998], [1.581, 4.276, 24.503], [3.329, 6.677, 22.496], [5.081, 1.468, 24.456], [9.071, 5.355, 12.819], [8.579, 6.715, 24.447], [4.86, 9.047, 19.062], [7.009, 6.6, 20.416], [10.329, 3.952, 22.688], [5.078, 8.087, 22.978], [1.58, 2.838, 22.976], [10.329, 5.424, 24.076], [8.303, 8.159, 20.858], [6.966, 1.566, 20.411], [1.511, 9.296, 17.401], [5.077, 2.837, 22.98], [6.826, 1.429, 22.496], [2.567, 7.255, 16.805], [4.453, 4.383, 15.23], [5.468, 0.926, 16.683], [9.06, 7.694, 13.331], [1.16, 2.505, 14.69], [8.621, 9.429, 15.584], [7.525, 2.494, 16.021], [10.37, 6.259, 14.064], [4.878, 8.589, 17.069], [3.191, 3.661, 14.27], [10.691, 4.615, 14.586], [3.157, 8.073, 19.066], [2.436, 5.01, 16.542], [8.814, 6.036, 19.526], [4.376, 5.949, 18.276], [8.039, 3.362, 17.406], [8.765, 1.563, 10.771], [6.784, 4.965, 17.817], [7.712, 7.204, 16.242], [9.195, 4.613, 16.844], [1.074, 2.606, 17.072], [4.804, 3.357, 16.691], [6.55, 2.561, 18.622], [1.407, 0.521, 17.216], [2.837, 0.864, 16.19], [1.268, 0.948, 19.07]]}, "run_times": ["melt and quench of 2 cells with the learned potential PET-MAD, 64 runs (170 atoms): 2,538 to 6,444 s each on 4 vCPUs (AMD EPYC, Intel Xeon).", "r²SCAN relaxation, 128 runs (170 atoms): 143 to 1,009 s each on 16 vCPUs (AMD EPYC, Intel Xeon).", "HSE06 single point, 4 runs (170 atoms): 505 to 1,265 s each on 16 vCPUs (AMD EPYC, Intel Xeon)."]}